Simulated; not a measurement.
{"formula": "Zn2V2O7", "space_group": "C2/c", "property": "quasiparticle band gap", "method": {"name": "G₀W₀ from r²SCAN with the DFT code's correction for the incomplete basis and the self-energy's off-diagonal terms, without phonons or spin–orbit coupling, but for the values that name the coupling", "program": "The DFT code, with the basis correction and the off-diagonal terms from", "known_error": "In our tests on 28 compounds of Ti, V or Cr, G₀W₀ from r²SCAN with the basis correction and the self-energy's diagonal alone missed 9 measured band gaps by 0.3 eV on average (by 6% in the median) and by 0.9 at worst, and was too wide in 7 and too narrow in 2. It lay from 0.27 eV below to 2.61 eV above the 19 measured optical gaps, which excitons can lower, and differed from them by 32% in the median. Spin–orbit coupling was included in 24 of those tests. This record also has the off-diagonal terms, which usually narrow the gaps of Zn's oxides. With them, we have no test against measurement on like compounds."}, "notes": ["For the gap with spin–orbit coupling, each band edge is moved as the coupling moves it in r²SCAN.", "Excitons absorb light below this gap: by some tens of meV in a covalent semiconductor, by up to several tenths of an eV in an oxide, and by 1 to 4 eV where molecular ions or separate groups, such as NO₂⁻ or VO₄³⁻, hold them.", "Coordinates of k are in the reciprocal axes of the conventional cell."], "structure": {"cell": {"a": 7.47, "b": 8.262, "c": 10.1, "beta": 111.62}, "sites": [["Zn", "8f", 0.1773, 0.0744, 0.4791], ["V", "8f", 0.2436, 0.255, 0.7936], ["O", "4e", 0, 0.6879, 0.25], ["O", "8f", 0.1108, 0.096, 0.105], ["O", "8f", 0.2156, 0.2703, 0.3618], ["O", "8f", 0.2169, 0.4163, 0.1143]], "relaxed_in": "r²SCAN", "starting_structure": "a calculated one from the Materials Project"}, "values": {"band_gap_eV": 4.46, "gap_type": "indirect", "valence_top_at": "Γ", "conduction_bottom_at": "zone-boundary point k = (0.5, 0.5, 0)", "least_direct_gap_eV": 4.57, "least_direct_gap_at": "zone-boundary point k = (0.5, 0.5, 0)", "numerical_error_eV": 0.25, "quasiparticle_weight_at_valence_top": 0.74, "quasiparticle_weight_at_conduction_bottom": 0.73, "gap_between_the_same_states_in_r²SCAN_eV": 2.8, "gap_between_the_same_states_with_bare_exchange_eV": 15.4, "band_gap_with_spin_orbit_eV": 4.46, "least_direct_gap_with_spin_orbit_eV": 4.57}, "ground_state": {"method": "r²SCAN", "program": "dft", "energy_above_hull_meV_per_atom": 0, "band_gap_eV": 2.8, "magnetic_order": "none"}, "notes_on_the_results": {"notes": ["On 30 k-points, with the screening and the empty bands cut off at 100 eV, G₀W₀'s gap is an unconverged 4.76 eV between the two states that form the edges with the basis correction, but before the bands mix. Extrapolating the mesh, from 9 and 30 points, changes that by 0.00 eV. The DFT code's own correction for the incomplete basis, taken from two further runs on that finer mesh, one without it and one with it and with the program's own choice of bands and screening cutoff, changes it by −0.20 eV. The self-energy's off-diagonal terms, which let the bands mix, are from one more run on that mesh, and change the gap by −0.09 eV. An edge lies between the mesh's points, where the correction is interpolated. The numerical error is about ±0.25 eV, mostly from the basis. The basis's share of that error isn't measured for this crystal, but is taken as 40% of the correction, and at least 0.25 eV. That of the mixing isn't estimated, and is left out.", "Where r²SCAN mixes Zn's filled 3d levels into the valence top, the off-diagonal terms can undo part of that and raise the top, though no second code has checked by how much.", "The weights Z, the gaps between the same states and any remark on the bands' order are for the states before they mix.", "The compact d levels of V and Zn converge very slowly with the basis in GW, so where they form a band edge, the gap rests on the DFT code's correction for that basis, and may be off by a few tenths of an eV. Its accuracy isn't established for V and Zn, where the error may be larger.", "Spin–orbit coupling changes r²SCAN's gap by under 0.02 eV.", "The quasiparticle equation is linearised, but for the off-diagonal terms' effect, which is the difference between its roots with and without them. The weights Z are from the runs without the basis correction.", "The DFT code gives the quasiparticle levels and their correction for the basis, and our own scripts extrapolate them in k-points and interpolate them onto a denser mesh of k-points."]}, "run_times": {"this_property": ["G₀W₀@r²SCAN quasiparticle energies with their ground state (22 atoms, 9 k-points, 750 bands, 100 eV screening cutoff): 42 s on 4 vCPUs (AMD EPYC).", "G₀W₀@r²SCAN quasiparticle energies with their ground state (22 atoms, 30 k-points, 750 bands, 100 eV screening cutoff): 51 s on 16 vCPUs (AMD EPYC).", "r²SCAN single point with band energies (22 atoms, 30 k-points, bands at 13 k-points): 32 s on 4 vCPUs (AMD EPYC).", "G₀W₀@r²SCAN quasiparticle energies without the basis correction, with their ground state (22 atoms, 30 k-points, 750 bands, 100 eV screening cutoff): 2.9 min on 4 vCPUs (Intel Xeon).", "G₀W₀@r²SCAN quasiparticle energies with the basis correction, with their ground state (22 atoms, 30 k-points, 511 bands, 100 eV screening cutoff): 3.7 min on 4 vCPUs (Intel Xeon).", "G₀W₀@r²SCAN quasiparticle energies with the basis correction and off-diagonal terms, with their ground state (22 atoms, 30 k-points, 511 bands, 100 eV screening cutoff): 5.9 min on 4 vCPUs (Intel Xeon).", "r²SCAN+SOC single point with band energies (22 atoms, 30 k-points, with a search for the band edges over many further k-points): 29 s on 16 vCPUs (AMD EPYC).", "Together these used 76 vCPU-minutes."]}}